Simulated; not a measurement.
{"material": "Pm-3m YAg(111) on Pmmn CuTe(001)", "family": "joints between two conductors", "design": {"substrate": "CuTe", "film": "YAg", "fit": 1}, "method": "One abrupt interface between two stoichiometric slabs in vacuum, at 0 K, with the film strained to the substrate. Indices are on the axes of each space group's standard setting. Each crystal was relaxed beforehand in r²SCAN+rVV10 in VASP. The learned potential PET-MAD ranked its faces and endings, and with D3 chose the arrangement, and but for magnetic metals and some other magnets set the film's thinning and inner displacements and each slab's far face, which DFT holds as they are. r²SCAN+rVV10 in our DFT code (PAW, 480 eV, dipole correction) relaxed up to 6 Å on each side of the interface, and the same atoms of each slab alone, for up to three pairs of endings. The values are those of the pair with the highest work of separation less the cost of its two cuts, which is the potential's less what the bare slabs gain in DFT.", "check_against_measurements": {"summary": "The works were compared with published values for 30 pairs. The 6 pairs of solid elements, whose values rest on estimated surface energies, were 0.27 J/m² off (root mean square), but the 24 of a metal on a carbide, nitride or boride, mostly measured as liquid drops and then raised by 28% (the median by which the solid metals' calculated surface energies exceed their liquids' measured surface tensions), were 1.3 J/m² too high on average, and their differences hardly beat predicting none (1.15 against 1.26 J/m²). The work functions of 41 faces, nearly all of elements, were 0.31 eV off, and 0.11 eV too low on average. Works between other compounds, and the distance, are unchecked. About a fifth of the library was added after this comparison: most of its magnets, ordered alloys and semimetals, every crystal of over 24 atoms, and those with Pr, Nd or a noble gas.", "properties": {"work of separation": {"bar": "missed, with an error in a change of 1.18 J/m², against a bar of 0.45 and 1.44 for predicting no change", "least_change_taken_as_resolved": "1.45 J/m²"}, "contact potential": {"bar": "missed, with an error in a change of 0.41 eV, against a bar of 0.30 and 0.82 for predicting no change", "least_change_taken_as_resolved": "0.45 eV"}}}, "warnings": ["Nothing tests how far the two crystals would react in time, or whether this interface could be grown. Other faces, endings or oxygen contents can give very different values."], "caution": "Some of these results are doubtful; see the notes after them.", "substrate": {"formula": "CuTe", "space_group": "Pmmn", "lattice_lengths_A": [3.195, 3.984, 7.101], "face": "(001)", "cells_in_the_ending": 1, "outer_planes_before_relaxing": "Te, Cu at 1.7 Å, Cu at 2.2 Å", "on_the_relaxed_bare_face": "each element's outermost atom lies at a depth of 0.0 Å for Te and 1.7 Å for Cu", "bare_work_function_eV": 4.65}, "film": {"formula": "YAg", "space_group": "Pm-3m", "lattice_lengths_A": [3.61, 3.61, 3.61], "face": "(111)", "cells_in_the_ending": 1, "outer_planes_before_relaxing": "Y, Ag at 1.0 Å, Y at 2.1 Å", "on_the_relaxed_bare_face": "each element's outermost atom lies at a depth of 0.0 Å for Y and 1.0 Å for Ag", "note": "The lattice lengths are the unstrained crystal's, and the bare levels the strained film's.", "bare_work_function_eV": 2.63}, "fit": "4 cells of YAg(111) on 7 of CuTe(001), with [1-21] along [120], in 89.1 Å² and 104 atoms; the film is strained by +1.7% and −3.0% in the plane and +0.7% along its normal", "values": {"work_of_separation_J_per_m2": 2.36, "shortest_distance_across_A": 2.93, "contact_potential_eV": -2.02}, "standard_errors": {}, "definitions": {"work_of_separation_J_per_m2": "The energy to part the interface into two relaxed slabs, with the film still strained.", "shortest_distance_across_A": "The shortest distance between an atom of the substrate and one of the film.", "contact_potential_eV": "The film's work function less the substrate's, on the bare faces that join."}, "search": ["the learned potential PET-MAD, with D3's dispersion, relaxed 32 placings of 2 pairs of endings, and has a work of separation of 2.36 J/m² for this one", "CuTe ends, before relaxing and in one cell of its face, in Te, Cu at 1.7 Å, Cu at 2.2 Å", "YAg ends, before relaxing and in one cell of its face, in Y, Ag at 1.0 Å, Y at 2.1 Å"], "other_endings": ["in the same DFT with YAg ending in Ag, Y at 1.0 Å, Ag at 2.1 Å, which ranks 1.14 J/m² behind: contact potential −1.22 eV and work of separation 1.21 J/m², with a bare work function of 3.43 eV for YAg and Ag–Te nearest across (its joined cell's furthest atom, of Ag, moved 0.75 Å)"], "bonding": "shortest distance across 2.93 Å (Y–Te, the film's atom first); contacts within 1.17 times their covalent radii and 0.7 Å of both atoms' shortest: Y–Te 21.3 per nm² at 2.93–3.42 Å, Ag–Te 4.5 per nm² at 2.94–3.16 Å, Y–Cu 5.6 per nm² at 2.95–3.51 Å", "structure": {"cell_A": [[3.195, 7.969, 0.0], [-9.585, 3.984, 0.0], [0.0, 0.0, 38.4]], "symbols": "Te Cu Cu Te Te Cu Cu Te Te Cu Cu Te Te Cu Cu Te Te Cu Cu Te Te Cu Cu Te Te Cu Cu Te Te Cu Cu Te Te Cu Cu Te Te Cu Cu Te Te Cu Cu Te Te Cu Cu Te Te Cu Cu Te Te Cu Cu Te Ag Y Ag Y Ag Y Ag Y Ag Y Ag Y Ag Y Ag Y Ag Y Ag Y Ag Y Ag Y Ag Y Ag Y Ag Y Ag Y Ag Y Ag Y Ag Y Ag Y Ag Y Ag Y Ag Y Ag Y", "substrate_atoms": 56, "positions_from_the_learned_potential_A": [[-4.79, 3.97, 6.85], [-4.79, 5.96, 8.51], [-6.38, 3.98, 9.03], [-6.39, 5.97, 10.68], [-5.45, 3.78, 14.92], [-5.7, 5.92, 16.31], [-7.32, 3.91, 16.87], [-8.18, 6.28, 17.24], [-4.79, 7.96, 6.85], [-4.79, 9.95, 8.51], [-6.38, 7.96, 9.03], [-6.39, 9.95, 10.68], [-5.05, 7.58, 14.23], [-5.07, 9.96, 15.42], [-6.86, 8.15, 15.98], [2.56, 6.41, 17.17], [-1.6, 3.97, 6.85], [-1.6, 5.96, 8.51], [-3.19, 3.98, 9.03], [-3.2, 5.97, 10.68], [-1.89, 4.56, 14.53], [-0.81, 5.72, 16.59], [-3.34, 4.89, 16.69], [-4.4, 6.2, 18.76], [-1.6, 7.96, 6.85], [-1.6, 9.95, 8.51], [-3.19, 7.96, 9.03], [-3.2, 9.95, 10.68], [-2.06, 7.77, 15.63], [-2.66, 9.99, 16.72], [-4.38, 8.02, 16.81], [-3.66, 10.45, 19.25], [-7.99, 3.97, 6.85], [-7.99, 5.96, 8.51], [-6.38, 11.94, 9.03], [-0.0, 1.98, 10.68], [-7.94, 3.71, 13.55], [0.18, 1.86, 13.51], [0.12, 0.4, 15.56], [-0.72, 1.3, 19.74], [-7.99, 7.96, 6.85], [1.6, 5.96, 8.51], [0.01, 3.98, 9.03], [-0.0, 5.97, 10.68], [-7.83, 7.95, 13.34], [1.14, 5.91, 14.88], [0.25, 3.61, 15.42], [-0.57, 5.19, 19.14], [1.6, 7.96, 6.85], [-1.6, 1.98, 8.51], [0.01, 7.96, 9.03], [-3.2, 1.98, 10.68], [1.23, 8.15, 13.59], [-1.76, 2.11, 15.19], [0.61, 7.92, 16.17], [-3.26, 2.2, 17.38], [-0.52, 0.83, 31.55], [-0.24, 8.55, 30.84], [1.62, 6.25, 29.78], [-0.51, 0.95, 28.7], [-0.24, 8.6, 27.75], [1.63, 6.28, 26.65], [-0.5, 0.96, 25.6], [-0.23, 8.61, 24.55], [1.62, 6.35, 23.2], [-0.44, 1.18, 22.68], [0.01, 8.68, 21.48], [1.98, 6.35, 20.13], [-5.31, 2.83, 31.55], [-5.04, 10.54, 30.84], [-3.17, 8.24, 29.78], [-5.3, 2.94, 28.7], [-5.03, 10.59, 27.75], [-3.16, 8.27, 26.65], [-5.29, 2.96, 25.6], [-5.02, 10.63, 24.64], [-3.18, 8.16, 23.7], [-5.44, 2.63, 22.25], [-5.16, 10.85, 21.76], [-1.8, 7.99, 18.72], [-1.32, 5.81, 31.55], [-4.24, 5.56, 30.84], [-2.37, 3.26, 29.78], [-1.31, 5.93, 28.7], [-4.23, 5.61, 27.75], [-2.36, 3.29, 26.65], [-1.3, 5.94, 25.6], [-4.24, 5.51, 24.58], [-2.5, 3.37, 23.14], [-1.34, 6.09, 22.27], [-4.39, 5.49, 21.7], [-2.87, 3.5, 19.98], [-6.11, 7.81, 31.55], [0.56, 3.57, 30.84], [-7.16, 5.25, 29.78], [-6.1, 7.92, 28.7], [0.56, 3.62, 27.75], [-7.16, 5.28, 26.65], [-6.09, 7.94, 25.6], [0.58, 3.75, 24.57], [-7.03, 5.23, 23.17], [-5.95, 7.98, 22.49], [0.79, 3.82, 21.59], [-7.17, 5.42, 19.97]], "relaxed_positions_A": [[-4.79, 3.97, 6.85], [-4.79, 5.96, 8.51], [-6.38, 3.98, 9.03], [-6.39, 5.97, 10.68], [-5.46, 3.75, 14.96], [-5.73, 5.92, 16.28], [-7.35, 3.93, 16.86], [-8.16, 6.29, 17.28], [-4.79, 7.96, 6.85], [-4.79, 9.95, 8.51], [-6.38, 7.96, 9.03], [-6.39, 9.95, 10.68], [-5.04, 7.59, 14.22], [-5.09, 9.99, 15.46], [-6.87, 8.14, 15.95], [2.53, 6.4, 17.18], [-1.6, 3.97, 6.85], [-1.6, 5.96, 8.51], [-3.19, 3.98, 9.03], [-3.2, 5.97, 10.68], [-1.91, 4.56, 14.62], [-0.89, 5.79, 16.65], [-3.43, 4.86, 16.73], [-4.43, 6.21, 18.79], [-1.6, 7.96, 6.85], [-1.6, 9.95, 8.51], [-3.19, 7.96, 9.03], [-3.2, 9.95, 10.68], [-2.08, 7.82, 15.63], [-2.71, 9.99, 16.79], [-4.39, 7.97, 16.78], [-3.7, 10.43, 19.32], [-7.99, 3.97, 6.85], [-7.99, 5.96, 8.51], [-6.38, 11.94, 9.03], [-0.0, 1.98, 10.68], [-7.98, 3.72, 13.57], [0.16, 1.87, 13.5], [0.09, 0.41, 15.6], [-0.69, 1.26, 19.79], [-7.99, 7.96, 6.85], [1.6, 5.96, 8.51], [0.01, 3.98, 9.03], [-0.0, 5.97, 10.68], [-7.85, 7.97, 13.37], [1.09, 5.89, 14.95], [0.24, 3.58, 15.45], [-0.55, 5.22, 19.18], [1.6, 7.96, 6.85], [-1.6, 1.98, 8.51], [0.01, 7.96, 9.03], [-3.2, 1.98, 10.68], [1.2, 8.14, 13.66], [-1.78, 2.11, 15.24], [0.59, 7.93, 16.25], [-3.29, 2.2, 17.46], [-0.5, 0.85, 31.59], [-0.22, 8.57, 30.87], [1.65, 6.27, 29.81], [-0.48, 0.97, 28.73], [-0.21, 8.62, 27.78], [1.65, 6.3, 26.68], [-0.48, 0.98, 25.63], [-0.19, 8.62, 24.58], [1.64, 6.38, 23.24], [-0.45, 1.19, 22.72], [0.02, 8.68, 21.52], [2.04, 6.31, 20.16], [-5.29, 2.85, 31.59], [-5.01, 10.56, 30.87], [-3.15, 8.26, 29.81], [-5.28, 2.96, 28.73], [-5.01, 10.61, 27.78], [-3.14, 8.29, 26.68], [-5.27, 2.98, 25.63], [-5.02, 10.64, 24.68], [-3.16, 8.17, 23.72], [-5.4, 2.64, 22.29], [-5.15, 10.85, 21.83], [-1.83, 7.99, 18.77], [-1.29, 5.83, 31.59], [-4.21, 5.58, 30.87], [-2.35, 3.28, 29.81], [-1.28, 5.95, 28.73], [-4.21, 5.63, 27.78], [-2.34, 3.31, 26.68], [-1.28, 5.96, 25.63], [-4.21, 5.52, 24.6], [-2.47, 3.38, 23.2], [-1.31, 6.09, 22.33], [-4.35, 5.49, 21.74], [-2.81, 3.48, 20.05], [-6.09, 7.83, 31.59], [0.58, 3.59, 30.87], [-7.14, 5.27, 29.81], [-6.07, 7.94, 28.73], [0.58, 3.64, 27.78], [-7.13, 5.3, 26.68], [-6.07, 7.96, 25.63], [0.61, 3.76, 24.6], [-7.01, 5.22, 23.21], [-5.92, 7.97, 22.54], [0.81, 3.81, 21.65], [-7.17, 5.4, 20.04]], "largest_force_eV_per_A": 0.034}, "notes_on_the_results": {"warnings": ["The joined cell has rearranged, moving an atom of Cu in CuTe by 2.4 Å and an atom of Y in YAg by 2.1 Å, and another search could end elsewhere.", "The crystals have begun to react or mix, and the values include that. These atoms have lost at least half of their shortest bonds to their own crystal, and are bonded to the other: 1 Te of CuTe (from Cu to Ag), 2 Te of CuTe (from Cu to Y) and 1 Y of YAg (from Ag to Cu).", "In the joined cell, through much of the slab of CuTe, some distances between neighbours have changed by about 0.8 Å beyond any strain, so it may no longer have the structure that is named."]}, "run_times": ["structure search with the learned potential PET-MAD and D3 (104 atoms): 173 s on 16 vCPUs (AMD EPYC).", "r²SCAN+rVV10 relaxation of a slab in our DFT code, 5 runs (48 to 104 atoms): 40 to 259 s each on 16 vCPUs (Intel Xeon).", "r²SCAN+rVV10 single point of a slab in our DFT code, 5 runs (48 to 104 atoms): 127 to 599 s each on 16 vCPUs (Intel Xeon)."]}